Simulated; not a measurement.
{"formula": "Mn3Cr(PO4)6", "space_group": "R3", "property": "relaxed structure and formation energy", "method": {"name": "r²SCAN+U (U = 1.7 eV on Mn and 1 eV on Cr)", "program": "dft", "known_error": "On oxides and halides with a U in our tests, it missed measured formation enthalpies by 0.03 eV per atom and volumes by 1% on average. Its competing phases and elements may have used any of our builds. Put on one zero, their energies agreed within 0.13 meV per atom in nine of ten, but about one magnetic run in fifty ended in another state."}, "notes": ["The hull is built from a list of measured and predicted phases of these elements, in the same method. Most of those were relaxed by a learned potential and then loosely by DFT, which in a few left the potential's cell as it was.", "The energies of the metals with a U, and of O₂, F₂ and Cl₂, each have a shift that is fitted to measured formation enthalpies.", "A label such as Mn1 counts that element's sites, in the structure's order.", "The formation energy is relative to Mn's fitted energy, Cr's fitted energy, black P (measured enthalpies usually start from red P or else from white P, which lies higher) and O₂'s fitted energy.", "In our tests on oxides, the gap in r²SCAN with a U missed measured ones by 0.5 eV on average, and was about as often too wide as too narrow.", "r²SCAN+U can choose the wrong magnetic order, or give one to a crystal that really has none."], "caution": "Some of these results are doubtful; see the notes after them.", "structure": {"cell": {"a": 8.092, "c": 21.354}, "sites": [["Mn", "3a", 0, 0, 0], ["Mn", "3a", 0, 0, 0.2152], ["Mn", "3a", 0, 0, 0.5082], ["Cr", "3a", 0, 0, 0.7213], ["P", "9b", 0.0021, 0.2859, 0.6091], ["P", "9b", 0.0004, 0.7215, 0.1116], ["O", "9b", -0.0175, 0.8114, 0.7704], ["O", "9b", 0.0927, 0.2235, 0.265], ["O", "9b", 0.0858, 0.2179, 0.5573], ["O", "9b", -0.0002, 0.8088, 0.0488], ["O", "9b", 0.1473, 0.4819, 0.3381], ["O", "9b", 0.202, 0.7528, 0.8309], ["O", "9b", 0.1984, 0.7521, 0.1234], ["O", "9b", 0.135, 0.4998, 0.6151]], "relaxed_in": "r²SCAN+U (U = 1.7 eV on Mn and 1 eV on Cr)", "before_relaxation": {"source": "a calculated one from the Materials Project", "space_group": "R3", "cell": {"a": 8.419, "c": 21.519}, "sites": [["Mn", "3a", 0, 0, 0], ["Mn", "3a", 0, 0, 0.2123], ["Mn", "3a", 0, 0, 0.5002], ["Cr", "3a", 0, 0, 0.7135], ["P", "9b", 0.0003, 0.2852, 0.6054], ["P", "9b", 0.0014, 0.7181, 0.1063], ["O", "9b", 0.0269, 0.8353, 0.766], ["O", "9b", 0.0327, 0.1925, 0.2683], ["O", "9b", 0.0351, 0.2043, 0.5464], ["O", "9b", 0.0359, 0.833, 0.0472], ["O", "9b", 0.1629, 0.4687, 0.3311], ["O", "9b", 0.1672, 0.7054, 0.8317], ["O", "9b", 0.1705, 0.695, 0.1111], ["O", "9b", 0.1722, 0.4752, 0.6109]]}}, "values": {"formation_energy_eV_per_atom": -2.103, "energy_above_hull_meV_per_atom": 69, "band_gap_eV": 0.4, "gap_is_direct": false, "least_direct_gap_eV": 0.44, "density_g_per_cm3": 3.24, "volume_Å3_per_atom": 11.87, "magnetic_order": "ferromagnetic", "kind_of_order_is_decided_in_this_method": false, "net_moment_μB_per_formula_unit": 9.0, "dimensions_of_bonding": 3, "is_polar": true, "nearest_neighbours_Å": {"P–O": 1.51, "Cr–O": 1.8, "Mn–O": 1.86}, "neighbours": {"Mn1 and Mn3": "6 O at 1.86 to 1.91 Å [MnO₆ octahedron, angles 85 to 95°]", "Mn2": "6 O (3 at 1.88 and 3 at 1.90 Å) [MnO₆ octahedron]", "Cr": "6 O (3 at 1.80 and 3 at 1.84 Å) [CrO₆ octahedron]", "P1 and P2": "4 O at 1.51 to 1.56 Å", "O1 and O5": "1 P at 1.55 to 1.56 Å and 1 Cr at 1.80 to 1.84 Å (P–O–Cr 143 to 157°)", "O2, O3, O4, O6, O7 and O8": "1 P at 1.51 to 1.54 Å and 1 Mn at 1.86 to 1.91 Å (P–O–Mn 135 to 152°)"}, "lowest_mixture_of_other_formulas": [{"formula": "MnP2O7", "space_group": "P-1", "share_of_atoms": 0.588, "formation_energy_eV_per_atom": -2.249, "structure_is_from": "the Materials Project"}, {"formula": "MnPO4", "space_group": "P2_1/c", "share_of_atoms": 0.176, "formation_energy_eV_per_atom": -2.34, "structure_is_by_analogy": true}, {"formula": "CrPO4", "space_group": "Imma", "share_of_atoms": 0.176, "formation_energy_eV_per_atom": -2.47, "structure_is_from": "the Materials Project"}, {"formula": "O2", "share_of_atoms": 0.059}], "energy_above_that_mixture_meV_per_atom": 69}, "notes_on_the_results": {"notes": ["DFT reaches this structure both by itself and after a learned potential has taken the relaxation's first steps. No distortion of lower symmetry was looked for, except any that an order of spins or orbitals brings, so the crystal may be unstable against one.", "The crystal's relaxation moved far from the starting structure.", "Through its 6 O, each Mn shares corners with 6 P. Through its 6 O, Cr shares corners with 6 P. Through its 4 O, each P shares corners with 3 Mn and 1 Cr.", "No other structure of this formula was found to lie lower.", "The magnetic order is undecided, since the lowest states are too close to rank with confidence.", "Occupations of the d shells' natural orbitals, out of 1 for each spin, with U = 1 eV on Cr and 1.7 eV on Mn: Mn1, majority 0.99, 0.98 × 2, 0.44 × 2 and minority 0.30 × 2, 0.14 × 3; Mn2, majority 0.99 × 3, 0.46 × 2 and minority 0.30 × 2, 0.13, 0.12 × 2; Mn3, majority 0.99 × 3, 0.46 × 2 and minority 0.30 × 2, 0.13, 0.12 × 2; Cr, majority 0.58, 0.56 × 2, 0.41 × 2 and minority 0.38 × 2, 0.31 × 2, 0.30.", "The electrons with a U may settle in several states, and this is the lowest that a search found in this cell.", "The band gap is indirect, from a point near k = (0.55, −0.35, 0.52) to a point near k = (0.02, 0.02, 0.11). Both edges of the gap belong to the majority spin. The least direct gap within one spin lies at a point near k = (0, 0.36, 0.64). Here k is in the reciprocal axes of the conventional cell."]}, "run_times": {"relaxation_and_ground_state": ["The learned potential PET-OMat, first guess at the structure, which DFT may not use (34 atoms): 13 s on 4 vCPUs (Intel Xeon).", "r²SCAN+U single point, 46 runs (spin-polarised): from 12 s (34 atoms, 3×3×3 k-mesh) to 4.2 min (68 atoms, 64 k-points) on 16 vCPUs, summing to 35 min.", "r²SCAN+U single point, 7 runs (34 atoms, 16 k-points, spin-polarised, light settings): 15 to 39 s each on 4 vCPUs, summing to 3.3 min.", "r²SCAN+U search for the lowest filling of the orbitals, 3 runs (34 atoms, 9 k-points, spin-polarised, light settings): 37 s to 5.3 min each on 4 vCPUs, summing to 9.8 min.", "r²SCAN+U relaxation, 7 runs (spin-polarised): from 58 s (34 atoms, 50 k-points, 12 steps) to 3.1 min (68 atoms, 24 k-points, 6 steps) on 16 vCPUs (AMD EPYC), summing to 15 min.", "r²SCAN+U single point, 17 runs (light settings): from 52 s (34 atoms, 4×4×4 k-mesh) to 14 min (68 atoms, 32 k-points, spin-polarised) on 16 vCPUs, summing to 89 min.", "r²SCAN+U single point with band energies, 3 runs (34 atoms, 128 k-points, spin-polarised): from 50 s (bands at 72 k-points) to 53 s (bands at 45 k-points) on 16 vCPUs (AMD EPYC), summing to 2.6 min.", "Together these used 38 vCPU-hours."]}}